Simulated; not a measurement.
{"fragment": "cyclo[CCHCHCHCH]", "formula": "C5H4", "face": "Ru(0001)", "about": "Part of a network of reactions for the thermal atomic layer deposition of Ru on itself. The slab was cut from the crystal at rev-vdW-DF2's lattice (a = 2.711, c = 4.276 Å), and is 6.4 Å thick, with its lowest 50% of atoms held. In rev-vdW-DF2's tests of this slab with Cl, CO and an adatom, a finer k-mesh than the energies' moved an energy of adsorption by up to 0.01 eV (0.5%), a wider cell (where the site was the same) by 0.01 eV (0.6%), and more held layers by 0.07 eV (3.3%), where the percentages are of those energies' mean size.", "method": "Plane-wave PAW DFT. rev-vdW-DF2 made the structures and vibrations, from starts that learned potentials proposed, and r²SCAN+rVV10, optB88-vdW and RPBE are single points on those structures. optB88-vdW is close kin to rev-vdW-DF2, so their agreement shows little, and RPBE has no dispersion, so it binds large fragments too weakly. A star marks what is adsorbed. Each fragment is alone in its cell on a clean face, where a film that grows is crowded and rough. Energies are electronic, with no zero-point energy unless they say so. The slab is Ru64, with its lowest 32 atoms held, in a cell of 1.02 nm² by 22.5 Å, with a dipole correction. Its k-mesh is 2×2 shifted for structures and 3×3 shifted for energies, which are extrapolated from a Gaussian smearing of 0.2 eV. Each energy had a search for lower electronic states. rev-vdW-DF2's also tested for a magnet, and the other methods have spin only where it found one. Free molecules and solids were relaxed in rev-vdW-DF2 too, in cells and meshes of their own, and each method has one cutoff for them and the slab. Atoms count as bonded within 1.22 times the sum of their covalent radii plus 0.1 Å, and hollows of different stacking aren't told apart. Wavenumbers are with the slab held still, so by the reduced mass the stretch of a bond to one of its atoms is too low, by up to about half where that atom is much the lighter.", "search": "The learned potential PET-MAD relaxed 64 starts, which were made by docking it at random sites. It then tried 32 changes to the lowest. Another learned potential relaxed 96 more starts. DFT relaxed 5 of the proposed structures.", "known_errors": ["Against 9 binding energies of H, O and small molecules on Ru, Rh and Ir, derived from measurements, the mean absolute error was 0.33 eV (29% of the mean size) in rev-vdW-DF2, 0.49 (43%) in r²SCAN+rVV10, 0.33 (29%) in optB88-vdW and 0.29 (25%) in RPBE. In rev-vdW-DF2, all of them were too strong. RPBE's error is mostly that of NH₃ and two alkanes, which it binds too weakly or not at all. In rev-vdW-DF2, 7 differences between them of over 0.2 eV (0.61 on average) were 25% off, and 100% had the right sign. So rev-vdW-DF2 missed our pass mark (0.2 eV and 25%, with differences under 50% off and 85% right in sign). Trends between faces are barely tested. No measured case had a halogen, a precursor or a large ligand, or was on Mo or a compound.", "A random 75 early fragments were searched again, about three times as hard and from another seed. In rev-vdW-DF2 that found a state over 0.1 eV lower (3% of a mean formation energy) in 6 of them, by at most 0.8 eV. The larger ones among them had had about 50 to 65 starts on PET-MAD, where later ones have 112."], "formation_energy_eV": {"reaction": "5 CH4(g) → cyclo[CCHCHCHCH]* + 8 H2(g)", "rev-vdW-DF2": 4.5, "r²SCAN+rVV10": 5.04, "optB88-vdW": 4.64, "RPBE": 6.38, "range": "1.88 eV, 37% of their mean size (0.54 eV without RPBE)", "signs": "agree"}, "in_rev-vdW-DF2": {"bonded": "C to 3 Ru; C to 1 Ru (×4)", "bonds_to_the_slab_Å": {"C1–Ru(s)": [2.11, 2.39, 2.39], "C2–Ru(s)": [2.1], "C4–Ru(s)": [2.48], "C6–Ru(s)": [2.5], "C8–Ru(s)": [2.1]}, "own_bonds_Å": {"C1–C2": 1.49, "C2–H3": 1.09, "C2–C4": 1.47, "C4–H5": 1.09, "C4–C6": 1.42, "C6–H7": 1.09, "C1–C8": 1.49, "C6–C8": 1.47, "C8–H9": 1.09}, "bader_charge_e": -0.54, "bader_charges_e": {"C1": -0.3, "C2": -0.14, "H3": 0.06, "C4": -0.11, "H5": 0.07, "C6": -0.11, "H7": 0.07, "C8": -0.14, "H9": 0.06}, "work_function_eV": {"clean": 5.3, "with_it": 4.66}, "d_band_centre_of_the_bonded_atoms_when_clean_eV": -1.46, "largest_move_of_a_slab_atom_Å": 0.16, "wavenumbers_cm-1": "83 139 168 226 349 378 600 621 701 737 748 765 770 851 921 943 987 1033 1056 1196 1208 1293 1353 3062 3067 3099 3113", "poses_and_their_eV_above_it_on_the_structures_mesh": [["C to 3 Ru; C to 1 Ru (×4)", 0.0], ["C to 3 Ru; C to 1 Ru (×4)", 0.03], ["C to 3 Ru; C to 1 Ru (×4)", 0.05]], "structure_Å": "C1 0.00 0.00 1.68; C2 -0.14 1.44 2.03; H3 0.65 2.02 2.50; C4 -1.56 1.70 2.30; H5 -1.94 2.61 2.76; C6 -2.26 0.47 2.30; H7 -3.24 0.32 2.75; C8 -1.30 -0.62 2.03; H9 -1.39 -1.60 2.49; Ru(s) 1.27 -0.73 0.16; Ru(s) -0.08 1.64 -0.06; Ru(s) -1.46 -0.75 -0.06; Ru(s) -2.76 1.59 0.12"}, "run_times": ["a search for a fragment's poses with the learned potential PET-MAD (73 atoms): 290 s on 16 vCPUs (AMD EPYC).", "relaxations with a learned potential, and not DFT (73 atoms): 13 s on one shared H100.", "rev-vdW-DF2 relaxation of a slab, 6 runs (64 to 73 atoms): 29 to 121 s each on 16 vCPUs (AMD EPYC).", "rev-vdW-DF2 single point on a slab, with a search for lower electronic states, 3 runs (64 to 73 atoms): 16 to 310 s each on 16 vCPUs (AMD EPYC).", "r²SCAN+rVV10 single point on a slab, with a search for lower electronic states, 2 runs (64 to 73 atoms): 111 to 130 s each on 16 vCPUs (AMD EPYC).", "optB88-vdW single point on a slab, with a search for lower electronic states, 2 runs (64 to 73 atoms): 32 to 41 s each on 16 vCPUs (AMD EPYC).", "RPBE single point on a slab, with a search for lower electronic states, 2 runs (64 to 73 atoms): 24 to 37 s each on 16 vCPUs (AMD EPYC).", "rev-vdW-DF2 force constants of an adsorbate by finite differences in the DFT code, 2 runs (73 atoms): 276 to 416 s each on 16 vCPUs (AMD EPYC)."]}